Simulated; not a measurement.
{"formula": "Cs3NdAs2O6", "space_group": "P-3m1", "property": "relaxed structure and formation energy", "method": {"name": "r²SCAN", "program": "our DFT code", "known_error": "On compounds of trivalent lanthanides with 4f in the core in our tests, it missed measured volumes by 1.5% and five formation enthalpies by 0.1 eV per atom on average. Its competing phases and elements may have used any of our builds. Put on one zero, their energies agreed within 0.13 meV per atom in nine of ten, but about one magnetic run in fifty ended in another state."}, "notes": ["A learned potential took the relaxation's first steps, and DFT finished it. No distortion of lower symmetry was looked for, except any that an order of spins or orbitals brings, so the crystal may be unstable against one.", "The hull is built from a list of measured and predicted phases of these elements, in the same method. Most of those were relaxed by a learned potential and then loosely by DFT, which in a few left the potential's cell as it was.", "A label such as Cs1 counts that element's sites, in the structure's order.", "Our list of phases has no other structure of this formula, so none was compared.", "Nd is calculated as trivalent, with its 4f electrons held in the core, so their moment and levels are left out. Its PAW file is pslibrary's, regenerated with an added f projector that was set by agreement with VASP.", "Holding 4f in the core leaves false steps in formation energy from one lanthanide to the next. In our tests against measurement, and relative to La₂O₃, the sesquioxides in plain r²SCAN are bound too weakly by 0.4 eV for each Pr, 0.25 for Nd and 0.1 for Sm, and too strongly by up to 0.1 for Tb to Er and 0.2 for Tm. Gd's and Lu's, with 4f in the valence, are 0.15 and 0.2 too weak on that scale. The steps are smaller in alloys. The energy above the hull mostly cancels these steps. A frozen 4f shell overstates the lanthanides' contraction. In our r²SCAN tests against measured cells, insulators' volumes were typically 2% too large with Pr or Nd and 1 to 2% too small with Dy to Tm, against 0.5% too large with Y, La or Lu.", "The gap in r²SCAN is usually too narrow, but the 4f levels that are left out, above all Pr's and Tb's, can really lie inside a wide gap, and make the real one narrower still."], "values": {"formation_energy_eV_per_atom": -2.131, "energy_above_hull_meV_per_atom": 0, "band_gap_eV": 3.64, "gap_is_direct": true, "least_direct_gap_eV": 3.64, "density_g_per_cm3": 5.05, "volume_Å3_per_atom": 21.6, "magnetic_order_without_4f_moments": "none", "dimensions_of_bonding": 3, "is_polar": false, "nearest_neighbours_Å": {"As–O": 1.77, "Nd–O": 2.39, "Cs–O": 3.1}, "neighbours": {"Cs1": "6 O at 3.25 Å, 2 Nd at 3.93 Å and 6 As at 4.00 Å", "Cs2": "9 O (6 at 3.10 and 3 at 3.25 Å), 5 As (1 at 3.61, 3 at 3.62 and 1 at 4.25 Å) and 3 Nd at 3.86 Å", "Nd": "6 O at 2.39 Å [NdO₆ octahedron]", "As": "3 O at 1.77 Å and 8 Cs at 3.61 to 4.25 Å", "O": "1 As at 1.77 Å, 1 Nd at 2.39 Å and 4 Cs (2 at 3.10 and 2 at 3.25 Å)"}, "lowest_mixture_of_other_formulas": [{"formula": "Cs3AsO4", "space_group": "Pnma", "share_of_atoms": 0.615, "formation_energy_eV_per_atom": -1.858, "structure_is_from": "the Materials Project"}, {"formula": "NdAsO3", "space_group": "P2_1/c", "share_of_atoms": 0.224, "formation_energy_eV_per_atom": -2.623, "structure_is_by_analogy": true}, {"formula": "Nd2O3", "space_group": "Ia-3", "share_of_atoms": 0.096, "formation_energy_eV_per_atom": -3.616, "structure_is_from": "the Materials Project"}, {"formula": "Cs3As7", "space_group": "P4_1", "share_of_atoms": 0.064, "formation_energy_eV_per_atom": -0.508, "structure_is_by_analogy": true}], "energy_above_that_mixture_meV_per_atom": -19}, "structure": {"cell": {"a": 6.172, "c": 7.856}, "sites": [["Cs", "1a", 0, 0, 0], ["Cs", "2d", "1/3", "2/3", 0.3105], ["Nd", "1b", 0, 0, 0.5], ["As", "2d", "1/3", "2/3", 0.7695], ["O", "6i", 0.1844, 0.8156, 0.671]], "relaxed_in": "r²SCAN", "before_relaxation": {"source": "a guess, made by putting other elements into another crystal's structure, and relaxing or resizing it with learned potentials", "space_group": "P-3m1", "cell": {"a": 6.139, "c": 7.897}, "sites": [["Cs", "1a", 0, 0, 0], ["Cs", "2d", "1/3", "2/3", 0.3153], ["Nd", "1b", 0, 0, 0.5], ["As", "2d", "1/3", "2/3", 0.7686], ["O", "6i", 0.1827, 0.8173, 0.6707]]}}, "notes_on_the_results": {"notes": ["Through its 6 O, Nd shares corners with 6 As. Through its 3 O, As shares corners with 3 Nd. That count leaves out Cs.", "The formation energy is relative to bcc Cs, double hcp Nd, black As (not its usual form) and O₂ molecules.", "The Cs₃As₇ in the mixture lies 5 meV per atom below a measured form, which is in space group Pbca (COD 7222739).", "The relaxed crystal is itself among the listed phases, one built by analogy with a form of Cs₃NdSb₂O₆.", "No moments survive from a start with parallel spins.", "The band gap is direct, at Γ."]}, "run_times": {"relaxation_and_ground_state": ["The learned potential PET-OMat, first guess at the structure, which DFT may not use (12 atoms): 9 s on 4 vCPUs (AMD EPYC).", "Our DFT code, r²SCAN single point, 2 runs (12 atoms): 13 s (36 k-points, spin-polarised) and 14 s (144 k-points) on 4 vCPUs (Intel Xeon).", "Our DFT code, r²SCAN relaxation (12 atoms, 36 k-points, 5 steps): 11 s on 4 vCPUs (Intel Xeon).", "Our DFT code, r²SCAN single point with band energies, 2 runs (12 atoms, 36 k-points): 7 s (bands at 7 k-points) and 23 s (bands at 38 k-points) on 4 vCPUs (Intel Xeon).", "Together these used 5.1 vCPU-minutes."]}}